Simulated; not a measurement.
{"subject": "Segregation of Ti in place of Al to the Σ5 (310)[001] symmetric tilt boundary of NiAl (CsCl type)", "series": ["Guests in place of Al at the Σ5 (310)[001] symmetric tilt boundary of NiAl (CsCl type), in which the guest changes", "Ti in place of Al at the grain boundaries of NiAl (CsCl type), in which the boundary changes"], "method": "Plane-wave PAW r²SCAN, at a cutoff of 480 eV, with no spin–orbit coupling, zero-point energy or entropy. The periodic cell has 168 sites and one guest for every 0.78 nm² of the boundary, 8.6 Å from its images. Its size is fixed, and its second boundary, whose atoms are held, is 13.1 Å away. The learned potential PET-MAD proposed forms at the boundary from 34 starts. r²SCAN relaxed 4 of those forms, mostly the likeliest to be lowest. The perfect crystal, in a cell of 128 sites, was searched likewise. Throughout, the perfect crystal included, the guest replaces one Al atom. It may prefer another sort of site, which isn't compared here. A guest beside a vacancy wasn't tried, and a large one may lie lower there. Relaxations ran to 0.015 eV/Å, looser than the program's default, on 5 k-points with a Gaussian smearing of 0.25 eV. Each energy is a single point on 28 k-points, at a smearing of 0.15 eV, with a search for lower electronic states, extrapolated to no smearing. In those the program solves a few k-points and interpolates to the rest, which isn't its default, and the search's trials take a coarser mesh. The other cells' meshes are about as dense. The other methods are such single points on r²SCAN's lowest structures, scaled to their own volume of NiAl: PBEsol (360 eV, lengths × 0.9993) and RPBE (360 eV, lengths × 1.0186). Neighbours are an element's atoms up to 1.25 times as far as its nearest. A Bader charge is left out where the program warned that the basins are ill-defined. A segregation energy is a form's energy less that of the guest's lowest form in the perfect crystal, so a negative one means that the boundary binds it. Whether the guest would dissolve or precipitate isn't tested.", "known_errors": "In our tests on 6 cases in conducting compounds, twice the area moved the lowest segregation energy by 0.03 eV on average (3% of the mean size, and at most 0.05 eV), and the change in the work of separation by 0.02 eV on average (2% of the mean size, and at most 0.03 eV). Harder searches on other potentials found a form over 0.05 eV lower, in the bulk or at the boundary, in 1 of 20 random cases, and on the faces in 1 of 20. The wider cells were of NiAl, RuAl and TiN, the searches were in those, ZrN and TaN, and neither had a silicide or an antisite.", "lab_check": "Too few measurements could be compared to pass or fail our segregation energies in conducting compounds. Against the only one, a loosely measured free energy in NiAl, r²SCAN bound the guest too strongly, by 438% of the measured size.", "clean_boundary": {"method": "r²SCAN", "crystal": "CsCl type", "sigma": 5, "disorientation_deg": 36.87, "energy_J_m2": 1.22, "excess_volume_A": 0.39, "work_of_separation_J_m2": 3.52, "roomiest_hole_radius_A": 2.18, "roomiest_hole_radius_in_the_bulk_A": 1.6, "repeat_in_coincidence_cells": 1, "found_by": "A search of 664 trials on interatomic potentials, ranked by the learned PET-MAD, varied the grains' slide, the boundary's number of atoms and its repeat, at the crystal's composition. r²SCAN relaxed the lowest candidates, and this is the lowest of those that ended soundly, or the simplest that ties with it."}, "in_the_perfect_crystal": [{"form": "in place of Al", "r²SCAN": {"site_without_the_guest": {"neighbours": "8 Ni at a mean 2.48 Å and 6 Al at a mean 2.86 Å", "Voronoi_volume_A3": 11.7}, "guest_to_neighbours_A": {"Ni": [2.49, 2.49, 2.49, 2.49, 2.49, 2.49, 2.49, 2.49], "Al": [2.88, 2.88, 2.88, 2.88, 2.88, 2.88]}, "guest_Voronoi_volume_A3": 11.9, "largest_move_of_the_host_A": 0.02, "guest_Bader_charge_e": 1.41}}], "at_the_boundary": [{"form": "in place of Al, 1.9 Å from the plane", "such_places_per_nm2": 7.71, "r²SCAN": {"site_without_the_guest": {"neighbours": "8 Ni at a mean 2.51 Å and 5 Al at a mean 2.89 Å", "Voronoi_volume_A3": 12.5}, "guest_to_neighbours_A": {"Ni": [2.43, 2.43, 2.55, 2.55, 2.56, 2.56, 2.59, 2.59], "Al": [2.84, 2.88, 2.88, 2.92, 3.11]}, "guest_Voronoi_volume_A3": 12.9, "largest_move_of_the_host_A": 0.07, "segregation_energy_eV": -0.29}}, {"form": "in place of Al, 2.9 Å from the plane (the tightest site)", "such_places_per_nm2": 7.71, "r²SCAN": {"site_without_the_guest": {"neighbours": "8 Ni at a mean 2.45 Å and 6 Al at a mean 2.90 Å", "Voronoi_volume_A3": 11.5}, "guest_to_neighbours_A": {"Ni": [2.41, 2.41, 2.46, 2.46, 2.49, 2.49, 2.53, 2.53], "Al": [2.88, 2.88, 2.89, 2.91, 2.92, 3.0]}, "guest_Voronoi_volume_A3": 11.8, "largest_move_of_the_host_A": 0.07, "guest_Bader_charge_e": 1.4, "segregation_energy_eV": -0.16}}, {"form": "in place of Al, on the plane (the roomiest site)", "such_places_per_nm2": 3.86, "r²SCAN": {"site_without_the_guest": {"neighbours": "8 Ni at a mean 2.59 Å and 6 Al at a mean 2.96 Å", "Voronoi_volume_A3": 13.8}, "guest_to_neighbours_A": {"Ni": [2.6, 2.6, 2.6, 2.6, 2.62, 2.62, 2.62, 2.62], "Al": [2.87, 2.88, 2.94, 2.94, 3.08, 3.08]}, "guest_Voronoi_volume_A3": 14.0, "largest_move_of_the_host_A": 0.04, "segregation_energy_eV": -0.08}}, {"form": "in place of Al, 1.3 Å from the plane", "such_places_per_nm2": 7.71, "r²SCAN": {"site_without_the_guest": {"neighbours": "6 Ni at a mean 2.48 Å and 6 Al at a mean 2.79 Å", "Voronoi_volume_A3": 12.9}, "guest_to_neighbours_A": {"Ni": [2.45, 2.45, 2.49, 2.49, 2.61, 2.61], "Al": [2.55, 2.85, 2.89, 2.89, 2.89, 2.89]}, "guest_Voronoi_volume_A3": 13.6, "largest_move_of_the_host_A": 0.16, "guest_Bader_charge_e": 1.28, "segregation_energy_eV": 0.3}}], "lowest_form": {"segregation_energy_eV": {"r²SCAN": -0.29, "PBEsol": -0.25, "RPBE": -0.23}, "agreement": "The methods agree on the sign. In r²SCAN, PBEsol and RPBE the boundary binds the guest. They span 0.06 eV, or 21% of the largest."}, "cohesion": {"method": "The cell is parted at the weakest cut that was found for the clean boundary (others may be as weak) by 13 Å of vacuum, with a dipole correction, and relaxed. The change in the work of separation is the guest's energy on the faces less that in its lowest form at the boundary (Rice and Wang's measure), so a positive one strengthens it and a negative one embrittles it. This is ideal brittle parting, with no plasticity, and it matters only as far as the guest gathers there. r²SCAN relaxed 4 of the potential's forms on the faces.", "lab_check": "Too few measurements could be compared to pass or fail our changes to cohesion in conducting compounds. r²SCAN had the right sign for 0 of 2 guests that mechanical tests find to strengthen NiAl's boundaries, or for 2 of 2 with the guest left where the cut finds it. No other compound was checked.", "doubts": ["Some of these results are doubtful; see the notes after them."], "with_the_guest_in_its_lowest_form_on_or_just_under_either_face": {"form": "in place of Al, 3.5 Å beneath the outermost plane of a face that ends in Ni", "r²SCAN": {"site_without_the_guest": {"neighbours": "8 Ni at a mean 2.45 Å and 6 Al at a mean 2.86 Å", "Voronoi_volume_A3": 11.4}, "guest_to_neighbours_A": {"Ni": [2.38, 2.38, 2.47, 2.47, 2.5, 2.5, 2.51, 2.51], "Al": [2.87, 2.87, 2.87, 2.88, 2.88, 2.91]}, "guest_Voronoi_volume_A3": 11.6, "largest_move_of_the_host_A": 0.05, "guest_Bader_charge_e": 1.4, "change_in_work_function_eV": 0.0, "segregation_energy_eV": -0.19}, "change_in_work_of_separation_eV_per_guest": {"r²SCAN": 0.1, "PBEsol": 0.08, "RPBE": 0.08}, "at_this_coverage": {"r²SCAN": {"J_m2": 0.02, "percent_of_the_clean_work": 0.6}}, "agreement": "The methods agree on the sign. In r²SCAN, PBEsol and RPBE it raises the work of separation of the boundary. They span 0.02 eV, or 20% of the largest."}, "with_the_guest_left_where_that_cut_finds_it": "the same form", "notes_on_the_results": {"doubts": ["In r²SCAN, on the faces, the cell without the guest is magnetic, which may be an artefact."]}}, "structure": {"about": "The lowest form at the boundary, relaxed in r²SCAN, in Å, from the guest outwards. The boundary is normal to z.", "cell": [[8.591, 0.0, 0.0], [0.0, 9.056, 0.0], [0.0, 0.0, 26.144]], "atoms": "Ti 0.00 0.00 0.00; Ni 1.47 1.85 0.57; Ni -1.47 1.85 0.57; Ni -1.43 0.82 -1.95; Ni 1.43 0.82 -1.95; Ni -1.43 -1.12 1.80; Ni 1.44 -1.12 1.80; Ni 1.42 -1.81 -1.18; Ni -1.42 -1.81 -1.18; Al 0.00 -2.79 0.49; Al 2.88 -0.06 -0.07; Al -2.88 -0.06 -0.07; Al 0.00 2.68 -1.17; Al 0.00 -0.94 -2.96; Al 0.00 -0.10 3.62; Ni -1.43 1.75 2.91; Ni 1.43 1.75 2.92; Al 0.00 3.59 1.75; Al -2.86 -2.76 0.50; Al 2.87 -2.76 0.50; Al 2.87 2.67 -1.19; Al -2.87 2.67 -1.19; Al 0.00 -2.81 3.05; Al 0.00 1.73 -3.82; Al 0.00 -3.67 -2.09; Al 2.86 -0.95 -2.97; Al -2.86 -0.95 -2.97; Al -2.87 -0.10 3.64; Al 2.87 -0.10 3.64; Ni 1.45 4.44 -0.26; Ni -1.45 4.44 -0.26; Ni -4.30 1.84 0.57; Ni -4.29 -1.10 1.79; Ni 4.29 0.82 -1.99; Ni -4.30 -1.83 -1.20; Ni 1.43 3.57 -2.98; Ni -1.43 3.57 -2.98; Al -2.87 3.61 1.78; Al 2.87 3.61 1.78; Ni 1.43 -0.06 -4.78; Ni -1.43 -0.06 -4.78; Ni 1.43 -2.75 -3.93; Ni -1.43 -2.75 -3.93; Al -2.87 -2.81 3.05; Al 2.87 -2.81 3.05; Al 2.86 1.73 -3.84; Al -2.86 1.73 -3.83; Al 2.86 -3.67 -2.10; Al -2.86 -3.67 -2.10; Ni -1.44 -1.86 4.74; Ni 1.44 -1.86 4.74; Al 0.00 2.61 4.67; Ni -4.30 1.75 2.93; Ni 1.43 0.79 5.50; Ni -1.43 0.79 5.50; Ni -1.43 4.38 3.77; Ni 1.43 4.38 3.77; Al 0.00 -1.85 -5.73; Al -2.86 2.61 4.66; Al 2.86 2.61 4.66; Ni 4.30 4.43 -0.25; Ni 4.29 3.58 -2.99; Ni 1.43 2.64 -5.64; Ni -1.43 2.64 -5.64; Ni 4.29 -0.06 -4.77; Ni 4.29 -2.75 -3.92; Al 0.00 4.47 -4.79; Al 0.00 -0.98 6.50; Al 0.00 0.83 -6.58; Al 2.86 -1.85 -5.73; Al -2.87 -1.85 -5.73; Ni -4.30 -1.87 4.75; Al 0.00 -3.72 5.62; Ni 4.30 0.79 5.51; Al 2.86 4.47 -4.79; Al -2.86 4.47 -4.79; Al 2.86 -0.98 6.51; Al -2.86 -0.98 6.51; Ni -4.30 4.39 3.79; Al 2.86 0.83 -6.57; Al -2.87 0.83 -6.57; Al 2.86 -3.72 5.62; Al -2.86 -3.72 5.62; Ni 1.43 3.52 6.48; Ni -1.43 3.52 6.48; Al 0.00 1.70 7.35; Ni 4.29 2.64 -5.63; Ni 1.43 -3.67 -6.59; Ni -1.43 -3.67 -6.59; Ni 1.43 -0.94 -7.58; Ni -1.44 -0.94 -7.58; Al 2.86 1.70 7.35; Al -2.86 1.70 7.35; Ni 1.43 -2.78 7.44; Ni -1.43 -2.78 7.44; Al 0.00 3.56 -7.46; Ni 1.43 -0.08 8.30; Ni -1.43 -0.08 8.30; Ni 4.29 3.52 6.48; Ni 1.43 1.70 -8.35; Ni -1.44 1.70 -8.35; Ni 4.29 -3.67 -6.59; Al 2.86 3.56 -7.46; Al -2.87 3.56 -7.46; Ni 4.29 -0.95 -7.58; Al 0.00 -2.78 -8.40; Ni 4.29 -2.78 7.45; Al 2.86 -2.78 -8.40; Al -2.87 -2.78 -8.40; Ni 4.29 -0.08 8.31; Al 0.00 4.44 8.29; Al 0.00 -1.87 9.24; Al 0.00 -0.06 -9.46; Ni 4.29 1.70 -8.34; Ni 1.43 2.62 9.15; Ni -1.43 2.62 9.15; Al 2.86 4.44 8.29; Al -2.86 4.44 8.29; Al 2.86 -1.87 9.24; Al -2.86 -1.87 9.24; Al 2.86 -0.06 -9.46; Al -2.87 -0.06 -9.46; Al 0.00 0.81 10.10; Al 0.00 2.64 -10.04; Ni 1.43 -1.93 -10.14; Ni -1.44 -1.93 -10.14; Ni 1.43 4.51 -9.31; Ni -1.44 4.51 -9.31; Ni 4.29 2.62 9.15; Al 2.86 0.82 10.10; Al -2.87 0.82 10.10; Al 2.86 2.64 -10.04; Al -2.87 2.64 -10.04; Ni 1.43 -3.69 10.10; Ni -1.43 -3.69 10.10; Ni 4.29 -1.93 -10.14; Ni 4.29 4.50 -9.31; Ni 1.43 -0.96 11.09; Ni -1.43 -0.96 11.09; Ni 1.43 0.94 -11.32; Ni -1.44 0.94 -11.32; Al 0.00 3.55 10.98; Ni 4.29 -3.69 10.10; Al 2.86 3.55 10.98; Al -2.87 3.55 10.98; Al 0.00 -3.73 -11.32; Ni 4.29 -0.95 11.09; Ni 1.43 1.70 11.86; Ni -1.44 1.70 11.86; Ni 4.29 0.94 -11.32; Al 0.00 -2.79 11.92; Al 2.86 -3.73 -11.32; Al -2.87 -3.73 -11.32; Al 2.86 -2.79 11.92; Al -2.87 -2.79 11.92; Ni 1.43 -1.93 -12.49; Ni -1.44 -1.93 -12.49; Ni 4.29 1.70 11.86; Al 0.00 2.64 -12.59; Al 0.00 -0.06 12.98; Al 2.86 2.64 -12.59; Al -2.87 2.64 -12.59; Al 2.86 -0.06 12.98; Al -2.87 -0.06 12.98; Ni 4.29 -1.93 -12.49; Ni 1.43 4.50 12.82; Ni -1.44 4.50 12.82; Ni 4.29 4.50 12.82"}, "run_times": ["relaxations with the learned potential PET-MAD, which propose the guest's sites, 3 runs (128 to 168 atoms): 36 to 142 s each on 16 vCPUs (AMD EPYC).", "r²SCAN relaxation, 8 runs (128 to 168 atoms): 86 to 468 s each on 8 vCPUs (AMD EPYC).", "r²SCAN single point, with a search for lower electronic states, in the DFT code, 7 runs (128 to 168 atoms): 30 to 112 s each on one H200.", "r²SCAN single point, with a search for lower electronic states, in the DFT code, 3 runs (128 to 168 atoms): 33 to 107 s each on one H100.", "PBEsol stresses of the perfect crystal, for its lattice, in the DFT code (2 atoms): 5 s on 16 vCPUs (AMD EPYC).", "PBEsol single point, with a search for lower electronic states, in the DFT code (128 atoms): 19 s on one H100.", "PBEsol single point, with a search for lower electronic states, in the DFT code (128 atoms): 56 s on 16 vCPUs (AMD EPYC).", "RPBE stresses of the perfect crystal, for its lattice, in the DFT code (2 atoms): 7 s on 16 vCPUs (AMD EPYC).", "RPBE single point, with a search for lower electronic states, in the DFT code, 5 runs (128 to 168 atoms): 21 to 38 s each on one H200.", "RPBE single point, with a search for lower electronic states, in the DFT code (128 atoms): 88 s on 16 vCPUs (AMD EPYC).", "PBEsol single point, with a search for lower electronic states, in the DFT code, 4 runs (168 atoms): 26 to 44 s each on one H200.", "r²SCAN relaxation, 4 runs (168 atoms): 24 to 29 s each on one H200.", "r²SCAN relaxation, 2 runs (168 atoms): 26 to 33 s each on one H100."]}